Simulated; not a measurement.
{"formula": "Ba3Ir2O9", "space_group": "R-3c", "property": "electric field gradients and quadrupole couplings", "method": {"name": "r²SCAN", "program": "dft", "known_error": "These runs use the DFT code's usual PAW data, as the ground state did."}, "notes": ["The gradients are for atoms at rest. Vzz is the tensor's principal value of largest size. A coupling is the size of eQVzz/h, for the isotope's tabulated quadrupole moment Q (Stone, IAEA, INDC(NDS)-0833, 2021). A site's number counts its element's sites in the structure's order.", "Spin–orbit coupling is left out, which can move the gradients at and beside Ir. In our tests it moved some heavy elements' by next to nothing, and Bi's in Bi₂Se₃ by over half.", "The gradients are those of the magnetic state, whose order, uneven filling of the orbitals or slight distortion can give a site a gradient or an asymmetry that the structure's symmetry forbids. Where it makes a site's atoms differ, the largest is given. An NQR line leaves out the hyperfine field of that order, which would split it.", "The gradient at Ir depends on how its open d shell is filled, which spin–orbit coupling, left out here, can change. In our tests on four salts of Fe with nearly degenerate d orbitals, the splittings were mostly 1.6 to 3 times too large.", "The remaining notes are on the crystal's structure and ground state.", "With spin–orbit coupling a gap in r²SCAN is usually too narrow, so it needn't be nearer the real one than the gap without.", "The magnetic orders were compared without spin–orbit coupling, which is strong on Ir, and can change which is lowest.", "r²SCAN can choose the wrong magnetic order, or give one to a crystal that really has none."], "caution": "The crystal's structure or ground state is in some doubt; see the notes after the results.", "values": {"sites": {"Ba": {"Vzz_1e21_V_per_m2": 2.39, "asymmetry": 0.5, "isotope": "137Ba", "quadrupole_coupling_size_MHz": 13.6, "highest_NQR_line_MHz": 7.08}, "Ir": {"Vzz_1e21_V_per_m2": -0.68, "asymmetry": 0.0, "Vzz_axis": "along c", "isotope": "191Ir", "quadrupole_coupling_size_MHz": 13.5, "highest_NQR_line_MHz": 6.75}, "O1": {"Vzz_1e21_V_per_m2": -8.81, "asymmetry": 0.18, "isotope": "17O", "quadrupole_coupling_size_MHz": 5.45, "highest_NQR_line_MHz": 1.63}, "O2": {"Vzz_1e21_V_per_m2": 7.44, "asymmetry": 0.1, "isotope": "17O", "quadrupole_coupling_size_MHz": 4.61, "highest_NQR_line_MHz": 1.38}}}, "structure": {"cell": {"a": 10.042, "c": 14.025}, "sites": [["Ba", "18e", 0.3361, 0, 0.25], ["Ir", "12c", 0, 0, 0.1498], ["O", "18e", 0.852, 0, 0.25], ["O", "36f", 0.0013, 0.1635, 0.4127]], "relaxed_in": "r²SCAN", "starting_structure": "a calculated one from the Alexandria database"}, "ground_state": {"method": "r²SCAN", "program": "dft", "energy_above_hull_meV_per_atom": 0, "magnetic_order": "antiferromagnetic"}, "notes_on_the_results": {"notes": ["By Löwdin's projections in the DFT code, Ir's d orbitals hold 6.65 electrons, and dxy + dx²−y² − (dxz + dyz)/2 − dz² is −0.06, with z along the axis of Vzz. These counts move charge from anions to cations, so they compare only between sites with like neighbours, and to about 0.03 electron. A positive imbalance makes Vzz more positive, but uneven p orbitals, which aren't counted, often outweigh it.", "The gradient at Ir is less sure than the known error says.", "The remaining notes are on the crystal's structure and ground state.", "Without a U, the gap in r²SCAN of a compound with moments on an open d shell can be several times too narrow."]}, "run_times": {"this_property": ["r²SCAN single point with electric field gradients (28 atoms, 108 k-points, spin-polarised): 1.9 min on 4 vCPUs (Intel Xeon).", "r²SCAN single point (28 atoms, 108 k-points, spin-polarised): 47 s on 16 vCPUs (AMD EPYC).", "Together these used 20 vCPU-minutes."]}}